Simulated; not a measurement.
{"material": "amorphous Si₅₅Ge₄₅ oxide", "nominal_atomic_percent": {"Ge": 15.0, "O": 66.67, "Si": 18.33}, "how_its_cells_were_made": "The learned potential PET-MAD-S 1.6 cooled 6 melts of about 100 atoms (starting temperature 3700 to 4300 K) at 82 to 94 K/ps, with its pressure corrected to DFT's, to 45% of their starting temperature, and then to 300 K in a few ps. VASP, in r²SCAN+rVV10 without spin, then relaxed each glass's atoms and volume at 0 K. Springs kept the hot anions from pairing. So fast a quench leaves more disorder than a real glass has, and the composition may really crystallise or unmix.", "cells": 6, "density": {"method": "The volume that VASP's r²SCAN+rVV10 gave after the learned potential's quench.", "known_error": "It was 4% from the measured density (root mean square) in 45 oxide glasses and dense films.", "caution": "Some of these results are doubtful; see the notes after them.", "g_per_cm3": 2.83, "notes_on_the_results": {"caution": ["In cell 6, 12% of the volume lies over 2.2 Å from any atom, where silica's cells have under 10%. Such holes can put the density, the conductivity and the dielectric constants far under a dense film's."]}}, "thermal_conductivity": {"method": "Calculated by the harmonic theory of Allen and Feldman, in r²SCAN+rVV10 without spin, by our plane-wave PAW DFT code. That relaxed each cell's atoms again at its volume, to 0.003 eV/Å, and found its force constants by perturbation theory, at 500 eV and Γ. They were interpolated to 4×4×4 wavevectors, with the long-ranged forces of the Born charges. A mode's diffusivity sums its couplings to the others by the heat flux, and we gave that sum's delta function a Gaussian's standard deviation of 1.3 to 1.4 meV, which is four spacings of the lower half of the modes. The modes have Bose–Einstein statistics, and the structure is frozen at every temperature. Anharmonicity, the long free paths of sound waves, any electrons' heat and a film's interfaces are left out.", "known_error": "It usually reads low, and it failed its check on films. For about 55 bulk oxide glasses at room temperature, it gave a median 0.8 of the measured value, and 0.65 to 1.1 for eight in ten. About a quarter of those were measured as diffusivities, which we multiplied by our own heat capacities. For 19 oxide and nitride films the median was 0.8 too, but that range was 0.5 to 1.6, and it predicted the changes between one laboratory's films no better than assuming none. In–Zn and In–Ga–Zn oxides read 0.45 to 0.75, and no oxide of Hf or Zr could be checked. Other temperatures are nearly unchecked, and the cold values can be much lower still, as Si₃N₄'s was at 100 K.", "numerical_tests": "In tests on three to fourteen oxide cells each, other k-points, a higher cutoff or HSE06 moved the value at 300 K by under 2%. Twice the atoms moved Al₂O₃'s by 2%, and SiO₂'s by −1 ± 8%. VASP's force constants, with our own sum, agreed within 3% in two cells.", "cautions": ["Some of these results are doubtful; see the notes after them."], "at_300_k_w_per_m_k": 0.69, "its_standard_error_over_the_cells": 0.02, "by_cell_at_300_k_w_per_m_k": {"1": 0.753, "2": 0.697, "3": 0.67, "4": 0.756, "5": 0.655, "6": 0.609}, "thermal_diffusivity_at_300_k_mm2_per_s": 0.409, "by_temperature_w_per_m_k": {"100 K": 0.417, "150 K": 0.534, "200 K": 0.606, "250 K": 0.654, "300 K": 0.69, "400 K": 0.739, "500 K": 0.771, "600 K": 0.792}, "notes_on_the_results": {"cautions": ["In cell 3, some interpolated modes away from Γ are imaginary, and are left out."]}}, "minimum_thermal_conductivity": {"method": "Cahill and Pohl's formula, for comparison, with the speeds of sound from Voigt's averages of VASP's r²SCAN+rVV10 elastic constants. For those a learned potential proposed how the ions follow a strain.", "known_error": "For about 75 oxides and nitrides, the value at 300 K was a median 1.0 times the measured one, and 0.7 to 1.6 for eight in ten. Such cells' Young's moduli average about a fifth under the measured ones, so the speeds are probably a tenth low.", "longitudinal_and_transverse_speeds_km_per_s": [4.74, 2.81], "at_300_k_w_per_m_k": 0.84, "at_high_temperature_w_per_m_k": 0.92}, "thermodynamics": {"method": "Our harmonic sums over the same r²SCAN+rVV10 modes of our DFT code, at constant volume.", "known_error": "They weren't checked against measurements. They leave out anharmonicity, expansion, the glass transition and the configurational entropy.", "heat_capacity_j_per_g_k": {"100 K": 0.24, "150 K": 0.358, "200 K": 0.453, "250 K": 0.532, "300 K": 0.597, "400 K": 0.694, "500 K": 0.758, "600 K": 0.802}, "vibrational_entropy_at_300_k_j_per_k_and_mole_of_atoms": 16.5, "zero_point_energy_mev_per_atom": 93.3}, "vibrations": {"method": "Our sums over the same harmonic r²SCAN+rVV10 modes and Allen–Feldman diffusivities of our DFT code, with the cells pooled. A participation ratio is 1 where all atoms share a mode's energy equally.", "known_error": "They weren't checked against measurements. In four cells of various glasses, VASP's wavenumbers agreed within about 5 cm⁻¹ (root mean square). So small a cell describes the lowest band poorly, and overstates a localised mode's participation ratio.", "columns": ["per cent of the modes", "their mean diffusivity in mm²/s", "per cent of the conductivity at 300 K", "their mean participation ratio at Γ", "per cent of the infrared intensity at Γ, by the Born charges of every cell"], "by_wavenumber_per_cm": {"0 to 100": [8.4, 0.816, 26.0, 0.44, 0.1], "100 to 200": [13.6, 0.669, 33.4, 0.47, 0.7], "200 to 300": [14.6, 0.425, 21.2, 0.44, 4.2], "300 to 400": [12.3, 0.24, 9.0, 0.39, 4.9], "400 to 500": [9.0, 0.168, 4.0, 0.32, 6.4], "500 to 600": [6.1, 0.127, 1.7, 0.23, 3.4], "600 to 700": [7.4, 0.114, 1.5, 0.2, 4.2], "700 to 800": [5.6, 0.095, 0.8, 0.17, 4.6], "800 to 900": [4.1, 0.062, 0.3, 0.08, 10.6], "900 to 1000": [6.3, 0.118, 0.6, 0.11, 25.7], "1000 to 1100": [7.1, 0.203, 0.9, 0.17, 24.8], "1100 to 1200": [4.9, 0.221, 0.5, 0.13, 9.4], "1200 to 1300": [0.7, 0.097, 0.0, 0.05, 1.1]}}, "dielectric_response": {"method": "Perturbation theory in r²SCAN+rVV10 by our DFT code, on a shifted 2×2×2 mesh, with the ions' part from the harmonic modes at Γ. One soft mode can dominate that part in a cell, so these are medians over every cell.", "known_error": "These weren't themselves checked against measurements. In 356 oxide cells both constants were a median 2% above those of a method in VASP, whose static constant erred by about 25% against measured oxides. That one was 1.6 to 1.8 times too high for five of nine films with much La or Zr, and only 0.4 to 0.6 of the four highest measured constants, those of Nb₂O₅, SrTa₂O₆, LaLuO₃ and a bismuth borate.", "electronic_dielectric_constant": 2.32, "static_dielectric_constant": 4.37, "mean_born_charges_e": {"Ge": 3.19, "O": -1.63, "Si": 3.28}}, "run_times": ["r²SCAN+rVV10 relaxation, perturbation theory with a field and Allen–Feldman sums in our DFT code, 6 runs (99 to 102 atoms): 500 to 1,219 s each on 16 vCPUs (AMD EPYC)."]}